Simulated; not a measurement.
{"material": "TiSe on AlGaN₂(0001)", "family": "contacts to nitride semiconductors", "design": {"semiconductor": "AlGaN2", "face": "(0001)", "contact": "TiSe"}, "name": "TiSe on AlGaN₂(0001)", "semiconductor": "AlGaN2", "semiconductor_face": "(0001)", "contact": "TiSe", "contact_structure": "relaxed from COD 1538229", "contact_space_group": "Pnma", "spin": "none, so any magnetic order is left out", "terminating_element": null, "segregated_element": null, "method": "Periodic cells of alternating semiconductor and contact, each with two interfaces and its own orientation of the contact, which takes the strain. The learned potential PET-MAD chose each cell's endings and arrangement. Our DFT code then relaxed all but the semiconductor's middle in r²SCAN (PAW, 480 eV). A barrier joins r²SCAN's Fermi level to the bulk's HSE06 band edges through the electrostatic potential in that middle, with spin–orbit coupling in the valence edge. It is the named face's, and the interface energy is the mean of that face's and the opposite one's. The interface energy is against the bulk semiconductor and the strained contact, whose strain energy is the learned potential's, at the chemical potentials given, which are in the middle of any range that is left free, and against the pure element for any added atoms. That with no reservoir has each cell at the potentials that favour it least, of those that the two crystals allow with the difference between the two mixed elements held as given. A relaxation has settled once its forces are under 0.12 eV/Å and the next step promises under 0.03 eV, or once they are under 0.35 eV/Å and two steps have gained under 0.03 eV.", "check_against_measurements": {"summary": "This method failed its comparison with measurements on such contacts. Against published electron barriers of 13 contacts on GaN and AlN, it was 1.16 eV off (root mean square), though studies of n-type and p-type layers differ by more than that among themselves. Within one study, the difference between two contacts was 1.00 eV off, which is worse than the 0.42 eV of predicting none. AlGaN₂, BN, most compounds and interface energies are unchecked. That comparison came before the search was made to favour stoichiometric faces, and a rerun of most of its cases was still worse than predicting none. The calculated gaps of GaN and AlN are 3.15 and 5.61 eV, against a measured 3.43 (Liu et al., MRS Proceedings) and 6.02 (Physical Review B 82, 075208, 2010). So these values are this method's, and aren't known to be a real contact's.", "properties": {}}, "notes": ["with one cell, the barrier is that of the arrangement found, and another search could give a different one", "across this face the ordered alloy is a stack of pure planes, and each face is tried with only three of its four endings, so which parent compound's layer the contact meets, and a surplus of up to a plane, needn't be a preference", "on this polar face the barrier is rough, as the potential's slope in the semiconductor's middle is followed in a straight line to the face", "every interface is clean and at 0 K; the search lets the outer 3 to 4 Å of each crystal mix, which for a reactive metal can take up most or all of the contact, as that may be only 11 Å thick", "the search is short and can miss the lowest arrangement, and the barriers have no image lowering or band bending", "the k-mesh is shifted to leave out the zone's centre, so states at a band's very edge aren't sampled; a negative barrier means that the Fermi level lies in the band, and its size is rough", "VASP supplied the band edges' small steps from the k-mesh to the true extrema, and the spin–orbit shift", "the two mixed elements' chemical potentials differ as the energies of formation of AlN and GaN do, or as nearly as the contact allows", "in choosing the cells, any more or less N than a stoichiometric face has was priced at whichever end of the semiconductor's range of chemical potentials favours it least", "AlGaN₂ is an ordered crystal, which stands for the alloy with equal parts", "the search could add or remove outer atoms, so the element that meets the contact needn't be the one that usually ends this face"], "caution": "Some of these results are doubtful; see the notes after them.", "electron_barrier_eV": 0.78, "hole_barrier_eV": 3.4, "hse06_band_gap_eV": 4.18, "interface_energy_J_per_m2": 0.45, "interface_energy_with_no_reservoir_J_per_m2": 1.35, "values_are": "means over the cells", "cells_without_a_result": 0, "barrier_standard_error_eV": 0.27, "barrier_standard_error_is": "from the 0.27 eV by which such a contact's cells usually scatter", "chemical_potentials_against_the_elements_eV": {"Al": -2.6, "Ga": -0.65, "N": -0.65, "Ti": -1.27, "Se": -1.27}, "cells": [{"contact_face": "(100)", "contact_strains_percent": [4.4, 0.8], "area_angstrom2": 68.5, "formula": "Al32Ga32N70Se24Ti27", "electron_barrier_eV": 0.78, "hole_barrier_eV": 3.4, "interface_energy_J_per_m2": 0.45, "rough_electron_barrier_at_the_opposite_face_eV": 1.14, "k_mesh": [4, 4, 1], "largest_force_eV_per_angstrom": 0.106, "relaxation_settled": true, "thickest_mixed_layer_angstrom": 0.5, "contact_atoms": 51, "contact_atoms_over_3.6_angstrom_from_the_semiconductors": 34, "structure_from_the_learned_potential": {"lattice_angstrom": [[6.291, 0.0, 0.0], [0.0, 10.896, 0.0], [-0.798, -3.671, 35.925]], "species": ["Ti", "Ti", "Ti", "Ti", "Ti", "Ti", "Se", "Se", "Se", "Se", "Se", "Se", "Ti", "Ti", "N", "N", "N", "N", "N", "N", "N", "Ti", "Ga", "Ga", "Ga", "Ga", "Ga", "Ga", "Ga", "N", "N", "N", "N", "N", "N", "N", "N", "Al", "Al", "Al", "Al", "Al", "Al", "Al", "Al", "N", "N", "N", "N", "N", "N", "N", "N", "Ga", "Ga", "Ga", "Ga", "Ga", "Ga", "Ga", "Ga", "N", "N", "N", "N", "N", "N", "N", "N", "Al", "Al", "Al", "Al", "Al", "Al", "Al", "Al", "N", "N", "N", "N", "N", "N", "N", "N", "Ga", "Ga", "Ga", "Ga", "Ga", "Ga", "Ga", "Ga", "N", "N", "N", "N", "N", "N", "N", "N", "Al", "Al", "Al", "Al", "Al", "Al", "Al", "Al", "N", "N", "N", "N", "N", "N", "N", "N", "Ga", "Ga", "Ga", "Ga", "Ga", "Ga", "Ga", "Ga", "Al", "N", "N", "Al", "N", "N", "N", "N", "Al", "Al", "Al", "Al", "N", "N", "Al", "Al", "Ga", "N", "N", "N", "N", "Ti", "N", "N", "Ti", "N", "Ti", "Ti", "Ti", "Ti", "Se", "Se", "Se", "Se", "Se", "Se", "Ti", "Ti", "Ti", "Ti", "Ti", "Ti", "Se", "Se", "Se", "Se", "Se", "Se", "Ti", "Ti", "Ti", "Ti", "Ti", "Ti", "Se", "Se", "Se", "Se", "Se", "Se"], "cartesian_positions_angstrom": [[1.424, 7.205, -15.186], [1.459, 3.598, -15.159], [1.449, 0.198, -15.134], [5.082, 9.096, -15.107], [5.064, 5.471, -15.127], [5.034, 1.834, -15.115], [2.719, 9.121, -13.935], [2.735, 5.451, -13.836], [2.744, 1.864, -13.813], [5.832, 10.92, -13.516], [5.854, 7.291, -13.502], [5.84, 3.629, -13.512], [4.766, 5.453, -12.12], [3.121, 9.163, -11.473], [6.182, 5.474, -10.648], [4.625, 8.286, -10.568], [3.279, 5.416, -10.581], [1.648, 8.275, -10.558], [3.119, 10.796, -10.528], [4.727, 2.664, -10.482], [1.543, 2.726, -10.4], [1.573, 4.521, -10.063], [6.288, 7.33, -9.999], [3.153, 1.806, -9.952], [6.26, 1.781, -9.869], [4.936, 10.135, -9.759], [3.16, 7.17, -9.765], [1.335, 10.131, -9.749], [4.735, 4.376, -9.712], [6.291, 7.284, -8.008], [1.576, 4.564, -8.01], [3.143, 1.79, -7.926], [6.288, 1.794, -7.878], [3.146, 7.252, -7.875], [4.729, 9.999, -7.85], [1.557, 9.996, -7.846], [4.725, 4.535, -7.828], [1.578, 2.714, -7.376], [0.014, 5.468, -7.341], [4.709, 2.682, -7.304], [1.56, 8.174, -7.319], [4.731, 8.175, -7.316], [3.141, 0.013, -7.298], [3.136, 5.432, -7.295], [6.29, 0.021, -7.236], [-0.001, 0.002, -5.384], [3.142, -0.002, -5.42], [1.573, 2.736, -5.466], [0.008, 5.459, -5.456], [4.714, 2.72, -5.423], [3.138, 5.445, -5.428], [1.567, 8.166, -5.442], [4.722, 8.165, -5.44], [4.712, 9.986, -4.746], [1.576, 9.984, -4.747], [0.006, 1.83, -4.753], [4.723, 4.539, -4.765], [3.136, 1.821, -4.758], [1.568, 4.535, -4.758], [0.001, 7.262, -4.75], [3.144, 7.263, -4.757], [4.718, 9.988, -2.798], [1.573, 9.988, -2.798], [0.0, 1.816, -2.798], [4.718, 4.54, -2.798], [3.145, 1.816, -2.798], [1.573, 4.54, -2.798], [0.0, 7.264, -2.798], [3.145, 7.264, -2.798], [0.0, 0.0, -2.226], [3.145, 0.0, -2.226], [1.573, 2.724, -2.226], [0.0, 5.448, -2.226], [4.718, 2.724, -2.226], [3.145, 5.448, -2.226], [1.573, 8.172, -2.226], [4.718, 8.172, -2.226], [0.0, 0.0, -0.334], [3.145, 0.0, -0.334], [1.573, 2.724, -0.334], [0.0, 5.448, -0.334], [4.718, 2.724, -0.334], [3.145, 5.448, -0.334], [1.573, 8.172, -0.334], [4.718, 8.172, -0.334], [4.718, 9.988, 0.334], [1.573, 9.988, 0.334], [0.0, 1.816, 0.334], [4.718, 4.54, 0.334], [3.145, 1.816, 0.334], [1.573, 4.54, 0.334], [0.0, 7.264, 0.334], [3.145, 7.264, 0.334], [4.718, 9.988, 2.3], [1.573, 9.988, 2.3], [0.0, 1.816, 2.3], [4.718, 4.54, 2.3], [3.145, 1.816, 2.3], [1.573, 4.54, 2.3], [0.0, 7.264, 2.3], [3.145, 7.264, 2.3], [0.0, 0.0, 2.872], [3.145, 0.0, 2.872], [1.573, 2.724, 2.872], [0.0, 5.448, 2.872], [4.718, 2.724, 2.872], [3.145, 5.448, 2.872], [1.573, 8.172, 2.872], [4.718, 8.172, 2.872], [-0.002, 0.01, 4.786], [3.15, 0.006, 4.781], [1.563, 2.725, 4.785], [-0.004, 5.447, 4.792], [4.723, 2.728, 4.785], [3.141, 5.449, 4.779], [1.569, 8.165, 4.78], [4.719, 8.162, 4.789], [4.722, 9.98, 5.391], [1.573, 9.985, 5.373], [-0.002, 1.824, 5.431], [4.708, 4.543, 5.423], [3.144, 1.832, 5.394], [1.574, 4.541, 5.421], [0.003, 7.259, 5.431], [3.14, 7.258, 5.415], [3.168, 0.028, 7.82], [4.723, 9.978, 7.387], [3.146, 1.836, 7.384], [1.594, 2.735, 7.978], [1.58, 4.533, 7.408], [6.303, 7.264, 7.442], [4.69, 4.539, 7.413], [1.582, 9.988, 7.351], [6.295, 10.864, 7.912], [4.706, 8.156, 7.948], [1.583, 8.19, 7.953], [6.283, 5.427, 7.954], [3.131, 7.255, 7.421], [6.286, 1.817, 7.481], [3.128, 5.444, 7.976], [4.69, 2.736, 7.979], [2.219, 10.402, 10.157], [-0.029, 5.152, 9.791], [4.656, 8.128, 9.843], [0.122, 10.746, 9.834], [1.668, 8.44, 9.914], [0.0, 1.705, 10.38], [3.089, 5.497, 9.94], [4.641, 2.65, 9.912], [3.137, 7.354, 10.582], [1.616, 2.681, 9.914], [6.17, 8.977, 10.52], [4.721, 4.537, 10.662], [1.499, 4.51, 10.702], [3.142, 1.889, 10.98], [6.218, 5.375, 12.712], [6.134, 1.772, 12.826], [3.015, 3.638, 12.857], [2.991, 7.256, 13.089], [2.894, 10.914, 12.994], [6.169, 9.062, 12.941], [0.613, 7.137, 14.425], [0.607, 0.047, 14.471], [4.201, 9.162, 14.47], [0.583, 3.614, 14.427], [4.235, 1.779, 14.434], [4.346, 5.372, 14.417], [1.934, 5.397, 15.86], [1.876, 9.052, 15.88], [1.907, 1.832, 15.884], [5.044, 3.601, 16.17], [5.038, 7.23, 16.132], [5.026, 10.908, 16.187], [1.156, 3.636, 17.6], [1.154, 7.207, 17.571], [1.149, 10.895, 17.564], [3.745, 5.428, 17.631], [3.729, 9.045, 17.602], [3.718, 1.812, 17.636], [6.141, 5.44, 19.065], [6.103, 9.075, 19.001], [6.131, 1.782, 19.026], [3.001, 3.62, 19.314], [3.001, 7.244, 19.292], [2.994, 10.873, 19.281]]}, "structure_relaxed_in_r2scan": {"lattice_angstrom": [[6.291, 0.0, 0.0], [0.0, 10.896, 0.0], [-0.74, -3.572, 35.945]], "species": ["Ti", "Ti", "Ti", "Ti", "Ti", "Ti", "Se", "Se", "Se", "Se", "Se", "Se", "Ti", "Ti", "N", "N", "N", "N", "N", "N", "N", "Ti", "Ga", "Ga", "Ga", "Ga", "Ga", "Ga", "Ga", "N", "N", "N", "N", "N", "N", "N", "N", "Al", "Al", "Al", "Al", "Al", "Al", "Al", "Al", "N", "N", "N", "N", "N", "N", "N", "N", "Ga", "Ga", "Ga", "Ga", "Ga", "Ga", "Ga", "Ga", "N", "N", "N", "N", "N", "N", "N", "N", "Al", "Al", "Al", "Al", "Al", "Al", "Al", "Al", "N", "N", "N", "N", "N", "N", "N", "N", "Ga", "Ga", "Ga", "Ga", "Ga", "Ga", "Ga", "Ga", "N", "N", "N", "N", "N", "N", "N", "N", "Al", "Al", "Al", "Al", "Al", "Al", "Al", "Al", "N", "N", "N", "N", "N", "N", "N", "N", "Ga", "Ga", "Ga", "Ga", "Ga", "Ga", "Ga", "Ga", "Al", "N", "N", "Al", "N", "N", "N", "N", "Al", "Al", "Al", "Al", "N", "N", "Al", "Al", "Ga", "N", "N", "N", "N", "Ti", "N", "N", "Ti", "N", "Ti", "Ti", "Ti", "Ti", "Se", "Se", "Se", "Se", "Se", "Se", "Ti", "Ti", "Ti", "Ti", "Ti", "Ti", "Se", "Se", "Se", "Se", "Se", "Se", "Ti", "Ti", "Ti", "Ti", "Ti", "Ti", "Se", "Se", "Se", "Se", "Se", "Se"], "cartesian_positions_angstrom": [[1.372, 7.207, -15.175], [1.437, 3.512, -15.127], [1.374, 0.166, -15.098], [5.088, 9.103, -15.079], [5.061, 5.458, -15.109], [5.088, 1.735, -15.086], [2.685, 9.1, -13.906], [2.722, 5.423, -13.818], [2.733, 1.814, -13.807], [5.808, 10.87, -13.403], [5.834, 7.274, -13.47], [5.832, 3.586, -13.49], [4.749, 5.408, -12.239], [3.138, 9.163, -11.508], [6.2, 5.458, -10.587], [4.637, 8.306, -10.521], [3.266, 5.424, -10.536], [1.671, 8.288, -10.534], [3.128, 10.797, -10.503], [4.728, 2.675, -10.434], [1.552, 2.727, -10.346], [1.574, 4.539, -10.083], [6.292, 7.321, -10.043], [3.16, 1.8, -9.969], [6.263, 1.824, -9.849], [4.909, 10.122, -9.746], [3.17, 7.18, -9.768], [1.373, 10.113, -9.742], [4.741, 4.415, -9.727], [6.293, 7.291, -7.996], [1.576, 4.57, -7.999], [3.145, 1.791, -7.908], [6.293, 1.795, -7.856], [3.149, 7.263, -7.86], [4.729, 10.005, -7.826], [1.562, 9.999, -7.826], [4.726, 4.539, -7.815], [1.585, 2.731, -7.388], [0.017, 5.473, -7.358], [4.707, 2.694, -7.316], [1.559, 8.172, -7.323], [4.738, 8.174, -7.322], [3.143, 0.023, -7.293], [3.137, 5.435, -7.308], [6.294, 0.024, -7.234], [0.002, 0.004, -5.371], [3.144, 0.001, -5.404], [1.575, 2.739, -5.458], [0.011, 5.462, -5.45], [4.717, 2.722, -5.418], [3.14, 5.448, -5.422], [1.57, 8.169, -5.43], [4.725, 8.17, -5.429], [4.715, 9.987, -4.75], [1.578, 9.984, -4.749], [0.008, 1.835, -4.759], [4.726, 4.543, -4.776], [3.138, 1.827, -4.763], [1.57, 4.54, -4.764], [0.003, 7.262, -4.756], [3.146, 7.264, -4.763], [4.718, 9.988, -2.798], [1.573, 9.988, -2.798], [0.0, 1.816, -2.798], [4.718, 4.54, -2.798], [3.145, 1.816, -2.798], [1.573, 4.54, -2.798], [0.0, 7.264, -2.798], [3.145, 7.264, -2.798], [0.0, 0.0, -2.226], [3.145, 0.0, -2.226], [1.573, 2.724, -2.226], [0.0, 5.448, -2.226], [4.718, 2.724, -2.226], [3.145, 5.448, -2.226], [1.573, 8.172, -2.226], [4.718, 8.172, -2.226], [0.0, 0.0, -0.334], [3.145, 0.0, -0.334], [1.573, 2.724, -0.334], [0.0, 5.448, -0.334], [4.718, 2.724, -0.334], [3.145, 5.448, -0.334], [1.573, 8.172, -0.334], [4.718, 8.172, -0.334], [4.718, 9.988, 0.334], [1.573, 9.988, 0.334], [0.0, 1.816, 0.334], [4.718, 4.54, 0.334], [3.145, 1.816, 0.334], [1.573, 4.54, 0.334], [0.0, 7.264, 0.334], [3.145, 7.264, 0.334], [4.718, 9.988, 2.3], [1.573, 9.988, 2.3], [0.0, 1.816, 2.3], [4.718, 4.54, 2.3], [3.145, 1.816, 2.3], [1.573, 4.54, 2.3], [0.0, 7.264, 2.3], [3.145, 7.264, 2.3], [0.0, 0.0, 2.872], [3.145, 0.0, 2.872], [1.573, 2.724, 2.872], [0.0, 5.448, 2.872], [4.718, 2.724, 2.872], [3.145, 5.448, 2.872], [1.573, 8.172, 2.872], [4.718, 8.172, 2.872], [-0.011, 0.009, 4.767], [3.143, 0.003, 4.758], [1.566, 2.718, 4.773], [-0.007, 5.437, 4.782], [4.718, 2.722, 4.773], [3.141, 5.441, 4.768], [1.569, 8.151, 4.759], [4.718, 8.153, 4.772], [4.709, 9.973, 5.398], [1.567, 9.974, 5.374], [-0.005, 1.824, 5.447], [4.703, 4.532, 5.448], [3.144, 1.821, 5.425], [1.574, 4.533, 5.438], [0.002, 7.25, 5.449], [3.139, 7.25, 5.434], [3.136, -0.013, 7.877], [4.701, 9.96, 7.355], [3.143, 1.811, 7.392], [1.59, 2.721, 8.013], [1.581, 4.52, 7.397], [6.3, 7.243, 7.431], [4.682, 4.519, 7.417], [1.562, 9.966, 7.305], [6.28, 10.849, 7.883], [4.708, 8.15, 7.97], [1.579, 8.188, 7.976], [6.283, 5.405, 7.982], [3.13, 7.248, 7.41], [6.282, 1.812, 7.456], [3.124, 5.444, 8.008], [4.687, 2.711, 8.036], [2.218, 10.499, 10.218], [-0.012, 5.098, 9.797], [4.681, 8.134, 9.845], [0.073, 10.73, 9.747], [1.68, 8.438, 9.896], [0.042, 1.62, 10.413], [3.1, 5.515, 9.947], [4.657, 2.633, 9.969], [3.155, 7.386, 10.613], [1.603, 2.688, 9.926], [6.2, 8.989, 10.533], [4.741, 4.539, 10.681], [1.541, 4.495, 10.745], [3.13, 1.95, 11.074], [6.226, 5.442, 12.714], [6.173, 1.814, 12.869], [3.053, 3.725, 12.926], [3.05, 7.34, 13.133], [2.972, 10.986, 13.091], [6.178, 9.149, 12.955], [0.61, 7.202, 14.445], [0.627, 0.095, 14.537], [4.257, 9.273, 14.516], [0.569, 3.685, 14.466], [4.29, 1.825, 14.496], [4.409, 5.49, 14.477], [1.94, 5.471, 15.88], [1.908, 9.111, 15.889], [1.92, 1.896, 15.912], [5.067, 3.678, 16.244], [5.068, 7.322, 16.195], [5.063, 10.979, 16.279], [1.248, 3.693, 17.631], [1.256, 7.298, 17.605], [1.262, 10.936, 17.612], [3.715, 5.502, 17.67], [3.698, 9.127, 17.668], [3.688, 1.876, 17.694], [6.187, 5.535, 19.099], [6.149, 9.12, 19.014], [6.198, 1.838, 19.077], [3.049, 3.7, 19.376], [3.058, 7.31, 19.362], [3.048, 10.936, 19.37]]}}], "notes_on_the_results": {"notes": ["in cell 1 the two interfaces together hold much more N than the semiconductor's formula gives, as the search could add and remove atoms; a real contact with less N to draw on could have another barrier", "the search could add or remove atoms at the chemical potentials given, as if from a reservoir, and the interface energy includes what that gained; had the two crystals been their only source, with pure elements left over or the alloy's proportions shifted, the same cells would give 1.35 J/m², or less if those elements reacted in turn"]}, "run_times": ["structure search with the learned potential PET-MAD, 2 runs (185 to 205 atoms): 928 to 1,329 s each on 16 vCPUs (AMD EPYC).", "r²SCAN relaxation in our DFT code (185 atoms): 338 s on 16 vCPUs (AMD EPYC).", "r²SCAN single point in our DFT code (185 atoms): 1,081 s on 16 vCPUs (AMD EPYC)."]}